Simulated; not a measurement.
{"formula": "AlTi2O4", "space_group": "I-4", "property": "band gap and magnetic moments under pressure", "method": {"name": "r²SCAN+U (U = 1.4 eV on Ti), from cells of slightly less and more volume with the shape and atoms relaxed, at 0 K", "program": "dft", "known_error": "In our tests of r²SCAN on nine mostly stiff crystals without moments, the gap's dE/d ln V was on average 1.0 eV from the measured one and its dE/dP 7 meV per GPa, though a soft crystal's error per GPa can be many times that, and those tests say nothing of a magnet's slopes."}, "notes": ["The remaining notes are on the crystal's structure and ground state.", "r²SCAN+U can choose the wrong magnetic order, or give one to a crystal that really has none.", "A U can give moments to a compound with one d electron that really has none, as it does the metal SrVO₃, and VO₂, whose ions really pair.", "With a U, an order of the d orbitals can distort a crystal far more than it really does."], "caution": "Some of these results are doubtful; see the notes after them.", "structure": {"cell": {"a": 5.915, "c": 8.44}, "sites": [["Al", "2a", 0, 0, 0], ["Al", "2c", 0, 0.5, 0.25], ["Ti", "8g", 0.0006, 0.2431, 0.6255], ["O", "8g", 0.0073, 0.2463, 0.8763], ["O", "8g", 0.0078, 0.7417, 0.3744]], "relaxed_in": "r²SCAN+U (U = 1.4 eV on Ti)", "starting_structure": "a calculated one from the Open Quantum Materials Database"}, "values": {"gap_slope_with_pressure_meV_per_GPa": -5.3, "gap_slope_with_log_volume_eV": 1.05, "least_direct_gap_slope_with_log_volume_eV": 0.88, "log_moment_slope_with_log_volume": 0.51, "hydrostatic_bulk_modulus_GPa": 200}, "ground_state": {"method": "r²SCAN+U", "program": "dft", "energy_above_hull_meV_per_atom": 12, "band_gap_eV": 0.75, "magnetic_order": "antiferromagnetic"}, "notes_on_the_results": {"notes": ["With 2% less and more volume (steps of 0.02 in ln V), and the shape and atoms relaxed, in the same magnetic order, the pressure changes by +4.17 and −3.84 GPa, which is a bulk modulus of 200 GPa. Each 1% of volume changes a by 0.33% and c by 0.34%.", "The r²SCAN+U gap changes by −21 meV when squeezed and by +21 meV when stretched, so dE/d ln V is 1.05 eV and dE/dP is −5.3 meV per GPa.", "The least direct gap changes by −18 meV when squeezed and by +18 meV when stretched, so its dE/d ln V is 0.88 eV and its dE/dP is −4.4 meV per GPa.", "The integral of the spin density's size, which is 0.39 μB per atom, changes by −1.03% when squeezed and by +0.99% when stretched, so d ln m/d ln V is 0.51.", "In this method a strain lowers the structure's energy, so it is mechanically unstable, and these results are for it with its symmetry kept.", "A slope of under 1 eV in the volume is within the method's error, so even its sign is unsure.", "The remaining notes are on the crystal's structure and ground state.", "The crystal's structure is within 0.1 Å of space group Fd-3m.", "The crystal's relaxation began in space group Fd-3m with 14 atoms in the primitive cell, and didn't keep that symmetry.", "Learned potentials relaxed some other structures of this formula and put them higher, and DFT didn't calculate them, so one may still be lower.", "The lowest calculated mixture of competing phases rests on the fitted energy of Ti, with which that metal's compounds are usually off by 0.1 eV for each of its atoms, and seldom by over 0.3. Alloys and other metal-rich compounds of Ti are left out in r²SCAN+U, and one of them might lower the mixture."]}, "run_times": {"this_property": ["r²SCAN+U relaxation in a fixed cell, 7 runs (28 atoms, 150 k-points, spin-polarised): from 43 s (1 step) to 2.2 min (5 steps) on 16 vCPUs (AMD EPYC), summing to 11 min.", "r²SCAN+U single point with band energies, 3 runs (28 atoms, 150 k-points, bands at 55 k-points, spin-polarised): 44 to 70 s each on 16 vCPUs (AMD EPYC), summing to 2.7 min.", "Together these used 3.7 vCPU-hours."]}}